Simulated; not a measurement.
{"formula": "Nb3Te2Se4", "space_group": "P3m1", "property": "magnetic ground state among collinear orders", "method": {"name": "r²SCAN+rVV10", "program": "dft", "known_error": "On metals with no moment on V to Ni or in an f shell in our tests, it told rightly whether a magnet has a net moment or is an antiferromagnet in 4 of 7, gave moments to 7 of 18 that have no magnetic order, and made weak magnets' moments several times too large. Its competing phases and elements may have used any of our builds. Put on one zero, their energies agreed within 0.13 meV per atom in nine of ten, but about one magnetic run in fifty ended in another state."}, "notes": ["The moments are spins alone, and a site's is that within a sphere whose radius is about 0.4 of its atom's shortest bond.", "A label such as Nb1 counts that element's sites, in the structure's order.", "The values with spin–orbit coupling rest on a further run, with no atom moved and the spins started along c. All the others leave it out.", "r²SCAN+rVV10 can give a metal moments that are too large, or that the real one lacks, and can choose the wrong order."], "caution": "Some of these results are doubtful; see the notes after them.", "structure": {"cell": {"a": 3.537, "c": 20.664}, "sites": [["Nb", "1a", 0, 0, 0], ["Nb", "1a", 0, 0, 0.3591], ["Nb", "1b", "1/3", "2/3", 0.6706], ["Te", "1b", "1/3", "2/3", 0.0915], ["Te", "1b", "1/3", "2/3", 0.9087], ["Se", "1a", 0, 0, 0.591], ["Se", "1a", 0, 0, 0.7504], ["Se", "1b", "1/3", "2/3", 0.2792], ["Se", "1b", "1/3", "2/3", 0.4388]], "relaxed_in": "r²SCAN+rVV10", "starting_structure": "a calculated one from the Alexandria database"}, "values": {"magnetic_order": "antiferromagnetic", "kind_of_order_is_decided_in_this_method": false, "net_moment_μB_per_formula_unit": 0.0, "site_moments_μB": {"Nb1": [0.51, -0.51], "Nb2": [0.55, -0.55], "Nb3": [0.53, -0.53]}, "with_spin_orbit": {"sizes_of_spin_moments_μB": {"Nb": 0.49}}, "without_it_on_the_same_k_points": {"sizes_of_spin_moments_μB": {"Nb": 0.5}}, "list_of_orders": [{"order": "the ground state's order (spins opposed in none of the Nb2–Nb3 pairs at 6.76 Å, none of the Nb1–Nb3 pairs at 7.11 Å and all of the Nb1–Nb2 pairs at 7.44 Å)", "energy_meV_per_magnetic_atom": -1.1}, {"order": "parallel spins", "energy_meV_per_magnetic_atom": 0}, {"order": "spins opposed in none of the Nb2–Nb3 pairs at 6.76 Å, all of the Nb1–Nb3 pairs at 7.11 Å and all of the Nb1–Nb2 pairs at 7.44 Å", "energy_meV_per_magnetic_atom": 0.2}]}, "ground_state": {"method": "r²SCAN+rVV10", "program": "dft", "energy_above_hull_meV_per_atom": 47}, "notes_on_the_results": {"notes": ["By their coarse meshes of k-points, the list's energies can be several meV off.", "The magnetic order is undecided, since the lowest states are too close to rank with confidence. One of them has a net moment of 2.5 μB per formula unit, and the values are for another. Spins are parallel out to 7.11 Å, and opposed in all of the Nb1–Nb2 pairs at 7.42 Å and in none of the Nb2–Nb3 pairs at 7.62 Å. The spins form (001) layers 6.4 to 7.4 Å apart, three up and three down.", "This is the lowest state found from 18 collinear starts. The list's distances and energies, per Nb, are from rougher runs with fewer k-points, on the structure relaxed from parallel spins. With the two compared states relaxed and with the full k-points, this state lies 0.8 meV per Nb below parallel spins. The list leaves out further states, from +1.0 up."]}}